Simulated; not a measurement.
{"formula": "Sc5HfIn3", "space_group": "P6_3/mcm", "property": "magnetic ground state among collinear orders", "method": {"name": "r²SCAN", "program": "dft", "known_error": "On metals with no moment on V to Ni or in an f shell in our tests, it told rightly whether a magnet has a net moment or is an antiferromagnet in 4 of 7, gave moments to 7 of 18 that have no magnetic order, and made weak magnets' moments several times too large. Its competing phases and elements may have used any of our builds. Put on one zero, their energies agreed within 0.13 meV per atom in nine of ten, but about one magnetic run in fifty ended in another state."}, "notes": ["The moments are spins alone, and a site's is that within a sphere whose radius is about 0.4 of its atom's shortest bond.", "A label such as Sc1 counts that element's sites, in the structure's order.", "The values with spin–orbit coupling rest on a further run, with no atom moved and the spins started along c. All the others leave it out.", "The polarisation is averaged over about 0.1 eV.", "r²SCAN can give a metal moments that are too large, or that the real one lacks, and can choose the wrong order."], "caution": "Some of these results are doubtful; see the notes after them.", "values": {"magnetic_order": "ferrimagnetic", "kind_of_order_is_decided_in_this_method": false, "net_moment_μB_per_formula_unit": 1.55, "magnetisation_T": 0.089, "site_moments_μB": {"Sc1": 0.36, "Sc2": 0.13, "Hf": [0.59, -0.66]}, "spin_polarisation_at_fermi_level_percent": 72, "with_spin_orbit": {"sizes_of_spin_moments_μB": {"Sc": {"from": 0.12, "to": 0.37}, "Hf": 0.62}, "net_spin_moment_μB_per_formula_unit": 1.5}, "without_it_on_the_same_k_points": {"sizes_of_spin_moments_μB": {"Sc": {"from": 0.12, "to": 0.37}, "Hf": 0.62}, "net_spin_moment_μB_per_formula_unit": 1.5}, "list_of_orders": [{"order": "parallel spins (0.3 μB on Sc)", "energy_meV_per_magnetic_atom": 0}, {"order": "the ground state's order (spins opposed in all of the Hf–Hf pairs at 3.12 Å, none of the Sc1–Sc1 pairs at 5.02 Å and half of the Hf–Sc1 pairs at 5.02 Å)", "energy_meV_per_magnetic_atom": 0.6}, {"order": "spins opposed in all of the Hf–Hf pairs at 3.12 Å, all of the Sc1–Sc1 pairs at 5.02 Å and half of the Hf–Sc1 pairs at 5.02 Å", "energy_meV_per_magnetic_atom": 15.7}]}, "structure": {"cell": {"a": 8.705, "c": 6.231}, "sites": [["Sc", "4d", "1/3", "2/3", 0], ["Sc", "6g", 0.3229, 0, 0.25], ["Hf", "2b", 0, 0, 0], ["In", "6g", 0.6597, 0, 0.25]], "relaxed_in": "r²SCAN", "starting_structure": "a calculated one from the Alexandria database"}, "ground_state": {"method": "r²SCAN", "program": "dft", "energy_above_hull_meV_per_atom": 17}, "notes_on_the_results": {"notes": ["By their coarse meshes of k-points, the list's energies can be several meV off.", "The magnetic order is undecided, since the lowest states are too close to rank with confidence. One of them has a net moment of 3.5 μB per formula unit, and the values are for another. Spins are opposed in all of the Hf–Hf pairs at 3.12 Å and in none of the Sc1–Sc1 pairs at 3.12 Å.", "This is the lowest state found from 54 collinear starts. The list's distances and energies, per magnetic atom, are from rougher runs with fewer k-points, on the structure relaxed from parallel spins. With the two compared states relaxed and with the full k-points, this state lies 1.6 meV per magnetic atom below parallel spins. The list leaves out further states, from +24 up. The atoms that count as magnetic here are 2/5 of the Sc and all of the Hf."]}}